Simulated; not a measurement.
{"formula": "EuY2S3", "space_group": "P-3m1", "property": "magnetic ground state among collinear orders", "method": {"name": "r²SCAN", "program": "dft", "known_error": "On compounds whose moments are Eu's in our tests, it told rightly whether a magnet has a net moment or is an antiferromagnet in 40 of 65, gave a net moment to 25 of the 51 antiferromagnets, and gave moments to all 6 that have no magnetic order. Its competing phases and elements may have used any of our builds. Put on one zero, their energies agreed within 0.13 meV per atom in nine of ten, but about one magnetic run in fifty ended in another state."}, "notes": ["The moments are spins alone, and a site's is that within a sphere whose radius is about 0.4 of its atom's shortest bond.", "The polarisation is averaged over about 0.1 eV.", "Eu's filled 4f levels lie too high, and can add states of one spin at the Fermi level, so the polarisation may be far too large.", "r²SCAN puts Eu's filled 4f levels too high, which narrows the gap of a compound of divalent Eu or closes it, and its volume can be 5% too small.", "r²SCAN can choose the wrong magnetic order in a metal."], "caution": "Some of these results are doubtful; see the notes after them.", "values": {"magnetic_order": "ferromagnetic", "kind_of_order_is_decided_in_this_method": false, "net_moment_μB_per_formula_unit": 7.01, "magnetisation_T": 0.61, "site_moments_μB": {"Eu": 6.78}, "spin_polarisation_at_fermi_level_percent": 11, "list_of_orders": [{"order": "parallel spins", "energy_meV_per_magnetic_atom": 0}, {"order": "spins opposed in none of the Eu–Eu pairs at 3.97 Å, none at 6.88 Å and all at 9.79 Å", "energy_meV_per_magnetic_atom": 4.7}, {"order": "spins opposed in 1/3 of the Eu–Eu pairs at 3.97 Å, 2/3 at 6.88 Å and none at 9.79 Å", "energy_meV_per_magnetic_atom": 5.0}, {"order": "spins opposed in 2/3 of the Eu–Eu pairs at 3.97 Å, 1/3 at 6.88 Å and all at 9.79 Å", "energy_meV_per_magnetic_atom": 11.5}]}, "structure": {"cell": {"a": 3.97, "c": 9.786}, "sites": [["Eu", "1a", 0, 0, 0], ["Y", "2d", "1/3", "2/3", 0.3422], ["S", "1b", 0, 0, 0.5], ["S", "2d", "1/3", "2/3", 0.8204]], "relaxed_in": "r²SCAN", "starting_structure": "a calculated one from the Open Quantum Materials Database"}, "ground_state": {"method": "r²SCAN", "program": "dft", "energy_above_hull_meV_per_atom": 1}, "notes_on_the_results": {"notes": ["By their coarse meshes of k-points, the list's energies can be several meV off.", "The magnetic order is undecided, since the lowest states are too close to rank with confidence. One of them has opposed spins and no net moment, and the values are for another.", "This is the lowest state found from ten collinear starts. The list's distances and energies, per Eu, are from rougher runs with fewer k-points, on the structure relaxed from parallel spins. With the full k-points, and relaxed only where that promised a gain, the best other state lies 3.0 meV per Eu higher. The list leaves out further states, from +14.1 up."]}}